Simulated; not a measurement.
{"material": "amorphous SiO₂/largely crystalline HfO₂ with an oxide layer of 50% Li and 50% Lu", "family": "dipole layers between amorphous silica and largely crystalline hafnia", "design": {"dopant": "Li", "codopant": "Lu", "share": 50}, "added_cations_1e14_per_cm2": {"Li": 3.63, "Lu": 3.63}, "method": "Learned potentials made this structure. NEP89 quenched the two films, and PET-MAD relaxed them, and then, with every mass set to 25 u, melted the middle of the stack at 5000 K, held it at 3200 K for 4.5 ps, cooled it to 1400 K in 9 ps and then to 100 K, and relaxed it. r²SCAN at 500 eV (PAW, Γ point, dipole correction) then relaxed it for up to 12 steps, towards 0.12 eV/Å. Atoms tagged 0 stayed where the potentials put them, and those tagged 2 moved as one body. The undoped stacks' and crystalline oxides' values were calculated beforehand in the DFT code, with the same PAW files. A threshold shift is the vacuum step of a blank, which is the same stack with a layer of HfO₂, less this stack's.", "check_against_measurements": "This method missed its check: for six elements, differences between mean shifts were 0.32 V off, where 0.25 was allowed and predicting no change gives 0.44. That supports a large change's direction, and not its size. The other quantities are unchecked. No measured shift was compared for Li. No measured shift was compared for Lu.", "limits": "There is no silicon channel, gate metal or fixed charge, and the layer was put at the interface by hand. The potentials have no explicit long-range electrostatics. PET-MAD's energies favour large dipoles more than r²SCAN's do, so it probably exaggerates differences between layers. The slab's free faces can set its gap. The melt's height is fixed by an assumed volume for each oxide, which the added thickness mostly repeats.", "note": "This is one small glass. Its step scatters from glass to glass by 0.6 to 1.2 V, depending on the layer, so only the mean of many is a prediction. A state's shares are as the DFT code divides it among the atoms, and another division would give other shares.", "zero_of_the_shifts": "The blank only adds HfO₂ to HfO₂, which should shift nothing, yet its vacuum step lies 0.26 ± 0.05 V from that of the stack with no layer, for an unknown cause. So the zero of these shifts is unsure by about that much, and those from the blank were mostly more negative than the measured ones.", "threshold_shift_of_all_cells_V": {"mean": -0.632, "standard_error": 0.084, "cells": 128, "mean_from_the_stack_with_no_layer": -0.367}, "r2SCAN": {"vacuum_step_hafnia_less_silica_eV": -1.99, "slab_gap_eV": 4.2, "highest_filled_state_shares": {"O": 0.91, "Si": 0.03, "Hf": 0.0, "Lu": 0.06, "Li": 0.0}, "lowest_empty_state_shares": {"O": 0.4, "Si": 0.0, "Hf": 0.6, "Lu": 0.0, "Li": 0.0}, "threshold_shift_V": -0.013, "largest_force_left_eV_per_angstrom": 0.493, "dopants": {"Li": {"effective_coordination_number": 3.13, "oxygen_bond_angstrom": 1.906, "share_of_its_oxygens_on_Si": 0.64, "share_of_its_oxygens_on_Hf": 0.57}, "Lu": {"effective_coordination_number": 4.64, "oxygen_bond_angstrom": 2.166, "share_of_its_oxygens_on_Si": 0.83, "share_of_its_oxygens_on_Hf": 0.39}}, "Si_O_Si_bridges": 38, "oxygens_on_one_Si": 20, "O_O_bonds": 0}, "structure_from_the_learned_potentials": {"cell_angstrom": [10.5, 10.5, 29.0], "elements": "O O Si O Si Si Si O O O O Si O O O O O O O Si O Si O Si O Si Si O O Si O Si O O O O O Si O O Si O Si Si O O Si O O O O Si Si O O O Si O Si O O O O O O O O Si O Si Si O Hf O O Hf O Hf O O Hf O Hf O O O O O Hf Hf O O Hf O O O O Hf O O Hf O O O O O O O Hf Hf O O O O Hf O Hf O Hf Hf O O Hf Hf Hf O O Hf O O Hf O Hf O O O O Hf O Hf O O O O O O Lu Lu Lu O O Lu Li O O O O Li Li Li", "tags": "0111000110110110100101010110110110111100010001011111101100011000100111012211111112222121122112112121121111221221212222211222112122222111221121211111111111111111", "positions_angstrom": [[1.367, 3.552, 9.196], [0.744, 4.231, 11.573], [6.893, 4.817, 9.71], [6.213, 5.534, 10.964], [2.68, 0.043, 7.401], [1.785, 3.06, 7.7], [7.221, 2.867, 6.085], [0.468, 6.098, 13.127], [10.191, 1.711, 14.035], [1.906, 1.447, 7.633], [4.09, 0.611, 11.682], [4.666, 9.625, 11.89], [5.672, 4.278, 8.788], [1.942, 7.552, 14.587], [6.3, 9.489, 11.613], [3.459, 10.0, 8.747], [2.266, 5.634, 16.539], [0.466, 3.497, 6.775], [2.461, 7.602, 8.727], [2.703, 6.159, 15.062], [6.526, 1.433, 5.684], [0.476, 7.633, 13.755], [8.234, 2.994, 7.437], [7.597, 9.931, 10.724], [9.153, 5.465, 6.707], [1.138, 5.876, 11.617], [8.884, 1.471, 14.989], [6.089, 9.77, 6.918], [7.822, 0.962, 11.169], [4.066, 0.663, 16.637], [8.081, 5.749, 9.025], [10.439, 8.509, 10.906], [1.814, 1.78, 11.101], [5.876, 3.805, 6.298], [9.873, 2.311, 10.537], [0.245, 6.892, 10.683], [2.7, 6.035, 11.592], [0.842, 2.917, 10.549], [10.291, 7.312, 8.02], [7.688, 7.738, 7.495], [4.943, 3.433, 7.608], [8.234, 3.31, 12.43], [8.811, 6.591, 7.828], [9.366, 3.856, 6.555], [3.839, 0.305, 6.253], [3.904, 8.58, 10.891], [5.399, 0.698, 6.65], [3.996, 3.2, 11.528], [8.583, 6.96, 19.914], [7.977, 5.256, 14.218], [0.56, 8.669, 12.462], [7.407, 3.816, 13.734], [0.051, 3.15, 16.497], [5.242, 8.067, 8.708], [7.565, 3.38, 10.023], [9.547, 1.855, 16.502], [3.756, 8.474, 9.279], [8.5, 3.417, 5.165], [6.584, 8.789, 8.085], [7.68, 2.577, 14.759], [7.528, 9.134, 17.945], [1.533, 9.385, 7.104], [3.312, 3.668, 7.398], [7.314, 9.8, 9.134], [5.828, 4.325, 13.745], [0.505, 9.265, 9.497], [5.182, 1.82, 7.84], [8.351, 2.48, 11.042], [1.443, 1.512, 19.363], [3.19, 1.92, 12.014], [1.046, 8.33, 8.283], [8.888, 8.98, 11.062], [8.632, 9.597, 22.3], [5.134, 0.532, 23.828], [6.527, 7.954, 14.99], [1.716, 10.258, 18.143], [3.606, 6.231, 18.877], [5.164, 5.038, 18.453], [8.708, 9.412, 20.251], [2.914, 8.692, 17.864], [10.373, 2.7, 19.774], [10.379, 5.465, 22.019], [1.627, 4.346, 22.304], [3.382, 0.209, 22.016], [3.38, 5.456, 22.01], [10.428, 9.376, 18.042], [10.382, 0.214, 22.008], [8.253, 10.493, 14.983], [1.633, 5.442, 18.597], [6.882, 6.932, 23.401], [1.63, 0.531, 23.829], [3.362, 3.702, 18.106], [3.422, 3.639, 16.026], [1.627, 2.973, 23.779], [0.038, 3.793, 18.001], [8.734, 4.148, 20.155], [5.126, 2.974, 23.782], [8.39, 5.556, 18.523], [3.379, 2.93, 21.822], [5.094, 8.994, 20.104], [7.013, 2.624, 19.774], [8.629, 5.785, 23.835], [2.629, 10.499, 16.022], [1.557, 4.095, 20.141], [1.512, 6.913, 19.964], [1.709, 9.425, 20.082], [10.38, 8.188, 21.822], [6.88, 8.186, 21.818], [6.995, 8.347, 19.635], [10.381, 6.935, 23.407], [5.131, 5.783, 23.824], [5.039, 4.018, 20.183], [10.382, 2.938, 21.821], [6.419, 6.513, 18.855], [3.382, 6.93, 23.397], [3.381, 8.182, 21.813], [10.382, 1.681, 23.402], [6.882, 0.213, 22.011], [6.882, 1.679, 23.406], [3.548, 2.388, 19.679], [8.71, 1.621, 19.432], [8.632, 0.531, 23.828], [1.631, 9.596, 22.3], [3.381, 1.679, 23.407], [10.303, 8.039, 19.641], [5.358, 1.565, 19.75], [8.63, 8.226, 23.774], [3.31, 8.044, 19.7], [5.13, 8.224, 23.772], [8.633, 2.973, 23.776], [5.13, 4.341, 22.304], [6.882, 5.461, 22.012], [8.631, 4.348, 22.306], [5.188, 10.071, 16.39], [6.979, 3.947, 18.275], [10.315, 6.373, 18.222], [1.633, 8.225, 23.773], [5.132, 9.595, 22.3], [4.465, 2.038, 15.914], [6.377, 5.998, 15.24], [1.633, 5.784, 23.83], [1.571, 2.691, 16.056], [6.876, 2.934, 21.825], [10.23, 4.266, 15.4], [9.822, 7.785, 14.817], [4.246, 6.656, 14.932], [4.01, 8.755, 15.335], [8.238, 8.643, 16.059], [4.54, 5.041, 12.077], [2.563, 2.084, 13.51], [7.886, 6.246, 16.637], [0.842, 3.488, 13.729], [6.528, 9.642, 13.965], [5.11, 4.822, 16.438], [2.711, 4.719, 14.276], [4.536, 9.304, 13.443], [3.529, 0.937, 18.156], [1.621, 0.967, 14.713], [9.342, 5.876, 15.295], [8.799, 10.414, 18.621]]}, "structure_after_r2SCAN": {"cell_angstrom": [10.5, 10.5, 29.0], "elements": "O O Si O Si Si Si O O O O Si O O O O O O O Si O Si O Si O Si Si O O Si O Si O O O O O Si O O Si O Si Si O O Si O O O O Si Si O O O Si O Si O O O O O O O O Si O Si Si O Hf O O Hf O Hf O O Hf O Hf O O O O O Hf Hf O O Hf O O O O Hf O O Hf O O O O O O O Hf Hf O O O O Hf O Hf O Hf Hf O O Hf Hf Hf O O Hf O O Hf O Hf O O O O Hf O Hf O O O O O O Lu Lu Lu O O Lu Li O O O O Li Li Li", "tags": "0111000110110110100101010110110110111100010001011111101100011000100111012211111112222121122112112121121111221221212222211222112122222111221121211111111111111111", "positions_angstrom": [[1.367, 3.552, 9.196], [0.8, 4.262, 11.588], [6.921, 4.791, 9.711], [6.295, 5.523, 10.982], [2.68, 0.043, 7.401], [1.785, 3.06, 7.7], [7.221, 2.867, 6.085], [0.726, 6.163, 13.132], [10.57, 1.833, 14.117], [1.906, 1.447, 7.633], [4.258, 0.652, 11.595], [4.736, 9.632, 11.894], [5.672, 4.278, 8.788], [2.281, 7.621, 14.502], [6.324, 9.41, 11.552], [3.459, 10.0, 8.747], [2.829, 5.812, 16.519], [0.466, 3.497, 6.775], [2.461, 7.602, 8.727], [3.083, 6.278, 14.976], [6.526, 1.433, 5.684], [0.8, 7.711, 13.705], [8.234, 2.994, 7.437], [7.622, 9.882, 10.722], [9.153, 5.465, 6.707], [1.249, 5.891, 11.577], [9.335, 1.655, 15.15], [6.089, 9.77, 6.918], [7.88, 0.917, 11.151], [4.603, 0.863, 16.592], [8.081, 5.749, 9.025], [10.489, 8.512, 10.906], [1.95, 1.884, 11.165], [5.876, 3.805, 6.298], [9.954, 2.289, 10.571], [0.3, 6.891, 10.691], [2.817, 5.985, 11.504], [0.906, 2.935, 10.581], [10.291, 7.312, 8.02], [7.688, 7.738, 7.495], [4.943, 3.433, 7.608], [8.29, 3.192, 12.452], [8.811, 6.591, 7.828], [9.366, 3.856, 6.555], [3.839, 0.305, 6.253], [3.905, 8.616, 10.897], [5.399, 0.698, 6.65], [4.19, 3.261, 11.533], [9.262, 7.061, 19.928], [8.31, 5.281, 14.143], [0.727, 8.716, 12.398], [7.659, 3.821, 13.785], [0.616, 3.32, 16.552], [5.242, 8.067, 8.708], [7.621, 3.363, 10.028], [10.069, 2.055, 16.607], [3.756, 8.474, 9.279], [8.5, 3.417, 5.165], [6.584, 8.789, 8.085], [8.059, 2.692, 14.91], [8.2, 9.223, 17.998], [1.533, 9.385, 7.104], [3.312, 3.668, 7.398], [7.314, 9.8, 9.134], [6.087, 4.32, 13.872], [0.505, 9.265, 9.497], [5.182, 1.82, 7.84], [8.409, 2.432, 11.026], [2.114, 1.657, 19.406], [3.399, 1.957, 11.981], [1.046, 8.33, 8.283], [8.933, 8.953, 11.08], [9.339, 9.711, 22.336], [5.841, 0.647, 23.863], [6.75, 8.091, 15.171], [2.407, 10.404, 18.205], [4.285, 6.375, 18.887], [5.836, 5.174, 18.492], [9.405, 9.519, 20.286], [3.668, 8.856, 17.891], [11.032, 2.836, 19.813], [11.086, 5.579, 22.055], [2.334, 4.46, 22.34], [4.089, 0.323, 22.052], [4.087, 5.571, 22.045], [11.138, 9.528, 18.119], [11.089, 0.328, 22.044], [8.685, 10.686, 15.234], [2.314, 5.59, 18.625], [7.589, 7.047, 23.437], [2.337, 0.645, 23.865], [3.99, 3.876, 18.11], [3.959, 3.846, 16.021], [2.334, 3.087, 23.814], [0.624, 3.964, 18.058], [9.402, 4.282, 20.187], [5.834, 3.089, 23.818], [9.056, 5.688, 18.5], [4.086, 3.045, 21.858], [5.796, 9.117, 20.158], [7.684, 2.755, 19.798], [9.336, 5.899, 23.871], [3.182, 10.638, 16.094], [2.252, 4.228, 20.167], [2.204, 7.052, 19.983], [2.448, 9.562, 20.126], [11.087, 8.302, 21.858], [7.588, 8.3, 21.854], [7.682, 8.451, 19.693], [11.088, 7.049, 23.442], [5.838, 5.898, 23.86], [5.708, 4.163, 20.214], [11.089, 3.052, 21.857], [7.088, 6.635, 18.91], [4.089, 7.044, 23.433], [4.088, 8.296, 21.849], [11.09, 1.795, 23.438], [7.59, 0.328, 22.046], [7.589, 1.793, 23.442], [4.196, 2.554, 19.693], [9.383, 1.744, 19.483], [9.339, 0.646, 23.864], [2.338, 9.71, 22.336], [4.088, 1.794, 23.442], [10.984, 8.161, 19.667], [6.016, 1.727, 19.792], [9.338, 8.341, 23.81], [4.013, 8.18, 19.726], [5.837, 8.339, 23.807], [9.34, 3.087, 23.812], [5.838, 4.456, 22.339], [7.589, 5.575, 22.048], [9.338, 4.462, 22.342], [5.792, 10.351, 16.267], [7.644, 4.078, 18.292], [10.979, 6.519, 18.246], [2.34, 8.339, 23.808], [5.839, 9.71, 22.336], [4.958, 2.233, 15.829], [6.789, 6.102, 15.213], [2.34, 5.898, 23.866], [2.131, 2.844, 16.142], [7.583, 3.049, 21.861], [10.743, 4.395, 15.434], [10.178, 7.895, 14.797], [4.642, 6.679, 14.73], [4.617, 8.785, 15.397], [8.617, 8.673, 16.057], [4.679, 5.1, 12.194], [2.872, 2.099, 13.516], [8.392, 6.368, 16.59], [1.248, 3.548, 13.702], [6.897, 10.813, 14.911], [5.661, 5.026, 16.489], [3.064, 4.805, 14.243], [4.555, 9.391, 13.455], [4.2, 1.148, 18.139], [2.078, 1.028, 14.791], [9.742, 5.924, 15.169], [9.485, 10.522, 18.632]]}, "run_times": ["melt and quench of 2 cells with the learned potential PET-MAD, 64 runs (160 atoms): 1,886 to 5,383 s each on 4 vCPUs (AMD EPYC, Intel Xeon).", "r²SCAN relaxation, 128 runs (160 atoms): 102 to 1,441 s each on 16 vCPUs (AMD EPYC, Intel Xeon).", "HSE06 single point, 4 runs (160 atoms): 375 to 519 s each on 16 vCPUs (AMD EPYC)."]}